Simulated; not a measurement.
{"formula": "Pr2OSe2", "space_group": "P2_1/c", "property": "band gap under pressure", "method": {"name": "r²SCAN, from cells of slightly less and more volume with the shape and atoms relaxed, at 0 K", "program": "our DFT code", "known_error": "In our tests of r²SCAN on nine mostly stiff crystals without moments, the gap's dE/d ln V was on average 1.0 eV from the measured one and its dE/dP 7 meV per GPa, though a soft crystal's error per GPa can be many times that; none of those tests used our PAW files with 4f in the core."}, "notes": ["With 4f held in the core, the band edges are those of the other electrons, and the real crystal may have a 4f level between them.", "The remaining notes are on the crystal's structure and ground state.", "Pr is calculated as trivalent, with its 4f electrons held in the core, so their moment and levels are left out. Its PAW file is pslibrary's, regenerated with an added f projector that was set by agreement with VASP.", "Pr's filled 4f level can really lie above the anions' bands, and narrow the gap greatly.", "The gap in r²SCAN is usually too narrow, unless a real 4f level lies inside it."], "caution": "The crystal's structure or ground state is in some doubt; see the notes after the results.", "values": {"gap_slope_with_pressure_meV_per_GPa": -15.0, "gap_slope_with_log_volume_eV": 1.15, "least_direct_gap_slope_with_log_volume_eV": 1.56, "hydrostatic_bulk_modulus_GPa": 76.7}, "structure": {"cell": {"a": 8.928, "b": 7.396, "c": 7.4, "beta": 99.73}, "sites": [["Pr", "4e", 0.0752, 0.1467, 0.3259], ["Pr", "4e", 0.3574, 0.5526, 0.2465], ["O", "4e", 0.1142, 0.0852, 0.6495], ["Se", "4e", 0.1793, 0.6305, 0.5685], ["Se", "4e", 0.4222, 0.2223, 0.471]], "relaxed_in": "r²SCAN", "starting_structure": "a measured one from the Crystallography Open Database"}, "ground_state": {"method": "r²SCAN", "program": "our DFT code", "energy_above_hull_meV_per_atom": 5, "band_gap_eV": 2.42, "magnetic_order_without_4f_moments": "none"}, "notes_on_the_results": {"notes": ["With 2% less and more volume (steps of 0.02 in ln V), and the shape and atoms relaxed, the pressure changes by +1.60 and −1.46 GPa, which is a bulk modulus of 76.7 GPa. Each 1% of volume changes a by 0.39%, b by 0.28% and c by 0.30%, and the angles too.", "The r²SCAN gap changes by −25 meV when squeezed and by +21 meV when stretched, so dE/d ln V is 1.15 eV and dE/dP is −15.0 meV per GPa.", "The least direct gap changes by −35 meV when squeezed and by +28 meV when stretched, so its dE/d ln V is 1.56 eV and its dE/dP is −20.4 meV per GPa.", "The remaining notes are on the crystal's structure and ground state.", "Learned potentials relaxed some other structures of this formula and put them higher, and DFT didn't calculate them, so one may still be lower."]}, "run_times": {"this_property": ["Our DFT code, r²SCAN relaxation in a fixed cell, 7 runs (20 atoms, 80 k-points): from 16 s (1 step) to 48 s (4 steps) on 16 vCPUs, summing to 4.4 min.", "Our DFT code, r²SCAN single point with band energies, 3 runs (20 atoms, 3×3×3 k-mesh, bands at 34 k-points): 13 s each on 16 vCPUs (AMD EPYC), summing to 39 s.", "Together these used 81 vCPU-minutes."]}}